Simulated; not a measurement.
{"formula": "Mg2Rh5P3", "space_group": "Cmc2_1", "property": "relaxed structure and formation energy", "method": {"name": "r²SCAN", "program": "dft", "known_error": "On compounds other than oxides and halides in our tests, it missed measured formation enthalpies by 0.06 eV per atom and volumes by 1.6% on average. Its competing phases and elements may have used any of our builds. Put on one zero, their energies agreed within 0.13 meV per atom in nine of ten, but about one magnetic run in fifty ended in another state."}, "notes": ["A learned potential took the relaxation's first steps, and DFT finished it. No distortion of lower symmetry was looked for, except any that an order of spins or orbitals brings, so the crystal may be unstable against one.", "The hull is built from a list of measured and predicted phases of these elements, in the same method. Most of those were relaxed by a learned potential and then loosely by DFT, which in a few left the potential's cell as it was.", "In our tests the cohesive energies of 22 transition metals missed by 0.4 eV per atom on average, and a compound carries its elements' errors in proportion.", "The states at the Fermi level are averaged over about 0.1 eV.", "A label such as Mg1 counts that element's sites, in the structure's order.", "The formation energy is relative to hcp Mg, fcc Rh and black P (measured enthalpies usually start from red P or else from white P, which lies higher).", "Our list of phases has no other structure of this formula, so none was compared."], "values": {"formation_energy_eV_per_atom": -0.752, "energy_above_hull_meV_per_atom": 78, "cohesive_energy_eV_per_atom": 4.83, "band_gap_eV": 0.0, "states_at_fermi_level_per_eV_per_atom": 0.29, "unenhanced_sommerfeld_coefficient_mJ_per_K2_per_mol_of_atoms": 0.69, "density_g_per_cm3": 7.72, "volume_Å3_per_atom": 14.12, "magnetic_order": "none", "dimensions_of_bonding": 3, "is_polar": true, "nearest_neighbours_Å": {"Rh–P": 2.24, "Mg–P": 2.53, "Mg–Rh": 2.72}, "neighbours": {"Mg1": "5 P (1 at 2.53, 2 at 2.68 and 2 at 2.80 Å) and 6 Rh at 2.78 to 2.95 Å [1 more P at 3.36 Å]", "Mg2": "11 Rh at 2.72 to 3.30 Å and 5 P (2 at 2.83, 1 at 2.94 and 2 at 3.26 Å) [1 more P at 3.37 Å]", "Rh1": "3 P (2 at 2.34 and 1 at 2.39 Å), 4 Mg (1 at 2.78, 1 at 2.86 and 2 at 2.87 Å) and 5 Rh (2 at 2.81, 2 at 2.90 and 1 at 3.06 Å)", "Rh2": "4 P (1 at 2.24 and 3 at 2.51 Å), 5 Rh (2 at 2.75, 1 at 2.78 and 2 at 2.88 Å) and 2 Mg at 2.81 Å [RhP₄ tetrahedron, uneven bonds, angles 102 to 127°]", "Rh3": "3 P (1 at 2.29 and 2 at 2.31 Å), 3 Mg (2 at 2.72 and 1 at 2.99 Å) and 4 Rh (2 at 2.75, 1 at 2.78 and 1 at 3.06 Å)", "Rh4": "4 P (1 at 2.31, 1 at 2.39 and 2 at 2.63 Å), 5 Rh (1 at 2.81, 2 at 2.88 and 2 at 2.90 Å) and 4 Mg (2 at 3.13, 1 at 3.25 and 1 at 3.28 Å) [RhP₄ tetrahedron, uneven bonds, angles 96 to 133°]", "Rh5": "4 P (1 at 2.33, 2 at 2.38 and 1 at 2.43 Å), 5 Mg (2 at 2.79, 1 at 2.88 and 2 at 2.95 Å) and 3 Rh at 2.81 Å [RhP₄ tetrahedron, angles 102 to 115°]", "P1": "6 Rh at 2.24 to 2.63 Å and 3 Mg (1 at 2.53 and 2 at 2.83 Å)", "P2": "7 Rh (1 at 2.29, 3 at 2.31 and 3 at 2.51 Å) and 1 Mg at 2.94 Å", "P3": "5 Rh at 2.33 to 2.43 Å and 4 Mg (2 at 2.68 and 2 at 2.80 Å)"}, "shortest_distances_of_other_pairs_Å": {"Mg–Mg": 3.19}, "lowest_mixture_of_other_formulas": [{"formula": "Mg4Rh4P3", "space_group": "C2/c", "share_of_atoms": 0.55, "formation_energy_eV_per_atom": -0.817, "structure_is_from": "our own calculations"}, {"formula": "Rh2P", "space_group": "Fm-3m", "share_of_atoms": 0.45, "formation_energy_eV_per_atom": -0.844, "structure_is_from": "the Materials Project"}], "energy_above_that_mixture_meV_per_atom": 78}, "structure": {"cell": {"a": 3.907, "b": 23.631, "c": 6.115}, "sites": [["Mg", "4a", 0, 0.0193, 0], ["Mg", "4a", 0, 0.3289, 0.0359], ["Rh", "4a", 0, 0.0934, 0.3707], ["Rh", "4a", 0, 0.1979, 0.8503], ["Rh", "4a", 0, 0.2216, 0.2958], ["Rh", "4a", 0, 0.3774, 0.5379], ["Rh", "4a", 0, 0.4463, 0.1636], ["P", "4a", 0, 0.1061, 0.7579], ["P", "4a", 0, 0.2806, 0.5934], ["P", "4a", 0, 0.4558, 0.7836]], "relaxed_in": "r²SCAN", "before_relaxation": {"source": "a calculated one from the Alexandria database", "space_group": "Cmc2_1", "cell": {"a": 3.932, "b": 23.874, "c": 6.137}, "sites": [["Mg", "4a", 0, 0.0192, 0], ["Mg", "4a", 0, 0.3297, 0.0373], ["Rh", "4a", 0, 0.0937, 0.3702], ["Rh", "4a", 0, 0.1987, 0.8446], ["Rh", "4a", 0, 0.2198, 0.2965], ["Rh", "4a", 0, 0.3765, 0.5358], ["Rh", "4a", 0, 0.447, 0.1646], ["P", "4a", 0, 0.1059, 0.7606], ["P", "4a", 0, 0.28, 0.59], ["P", "4a", 0, 0.4556, 0.783]]}}, "notes_on_the_results": {"notes": ["Through its 5 P, Mg1 shares edges with 4 Mg and 8 Rh, and corners with 6 Mg (Mg–P–Mg 134 to 136°) and 10 Rh. Through its 5 P, Mg2 shares a face with 1 Rh, edges with 2 Mg and 7 Rh, and corners with 6 Mg (Mg–P–Mg 114 to 136°) and 16 Rh. Through its 3 to 4 P, each Rh shares a face with 0 to 1 Mg, edges with 2 to 5 Mg and 2 to 5 Rh, and corners with 3 to 7 Mg and 9 to 14 Rh (Rh–P–Rh 76 to 169°).", "No lower state came from starting with parallel spins.", "Its electrons could fill whole bands, but these overlap the next by at least 1.34 eV."]}, "run_times": {"relaxation_and_ground_state": ["The learned potential PET-MAD, first guess at the structure, which DFT may not use (20 atoms): 9 s on 4 vCPUs (AMD EPYC).", "r²SCAN single point, 2 runs (20 atoms): 34 s (120 k-points, light settings) and 42 s (40 k-points, spin-polarised) on 4 vCPUs (Intel Xeon).", "r²SCAN single point, 3 runs (20 atoms): from 17 s (120 k-points, spin-polarised, light settings) to 24 s (360 k-points) on 16 vCPUs (Intel Xeon), summing to 61 s.", "r²SCAN relaxation (20 atoms, 144 k-points, 7 steps): 35 s on 16 vCPUs (Intel Xeon).", "r²SCAN single point with band energies (20 atoms, 160 k-points, bands at 186 k-points): 43 s on 16 vCPUs (Intel Xeon).", "Together these used 43 vCPU-minutes."]}}